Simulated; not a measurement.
{"formula": "GdCu4In", "space_group": "F-43m", "property": "magnetic ground state among collinear orders", "method": {"name": "r²SCAN", "program": "dft", "known_error": "On compounds whose moments are Gd's in our tests, it told rightly whether a magnet has a net moment or is an antiferromagnet in 74 of 88, and gave a net moment to 14 of the 68 antiferromagnets. Its competing phases and elements may have used one too. Put on one zero, their energies agreed within 0.13 meV per atom in nine of ten, but about one magnetic run in fifty ended in another state."}, "notes": ["The moments are spins alone, and a site's is that within a sphere whose radius is about 0.4 of its atom's shortest bond.", "r²SCAN can choose the wrong magnetic order in a metal."], "caution": "Some of these results are doubtful; see the notes after them.", "values": {"magnetic_order": "antiferromagnetic", "kind_of_order_is_decided_in_this_method": true, "net_moment_μB_per_formula_unit": 0.0, "site_moments_μB": {"Gd": [7.07, -7.07]}, "list_of_orders": [{"order": "the ground state's order (spins opposed in 2/3 of the Gd–Gd pairs at 5.10 Å and 1/3 at 7.21 Å)", "energy_meV_per_magnetic_atom": -7.7}, {"order": "spins opposed in half of the Gd–Gd pairs at 5.10 Å and all at 7.21 Å", "energy_meV_per_magnetic_atom": -5.7}, {"order": "spins opposed in 2/3 of the Gd–Gd pairs at 5.10 Å and none at 7.21 Å", "energy_meV_per_magnetic_atom": -5.7}, {"order": "parallel spins", "energy_meV_per_magnetic_atom": 0}]}, "structure": {"cell": {"a": 7.206}, "sites": [["Gd", "4a", 0, 0, 0], ["Cu", "16e", 0.6244, 0.6244, 0.6244], ["In", "4c", 0.25, 0.25, 0.25]], "relaxed_in": "r²SCAN", "starting_structure": "a calculated one from the Materials Project"}, "measured": ["The measured magnetic order of its Gd atoms is antiferromagnetic, with frustrated planes between the ordered ones, by neutron diffraction, on a powder, at low temperature (quoted by Stockert et al., arXiv:1907.09885, 2019).", "A real order can be non-collinear, or repeat over a longer distance than any of the few arrangements that are calculated."], "ground_state": {"method": "r²SCAN", "program": "dft", "energy_above_hull_meV_per_atom": 0}, "notes_on_the_results": {"notes": ["By their coarse meshes of k-points, the list's energies can be several meV off.", "Spins are opposed in 2/3 of the Gd–Gd pairs at 5.10 Å and in 1/3 at 7.21 Å.", "This is the lowest state found from four collinear starts. The list's distances and energies, per Gd, are from rougher runs with fewer k-points, on the structure relaxed from parallel spins. With the full k-points, and relaxed only where that promised a gain, this state lies 7.8 meV per Gd below parallel spins. Relaxing this order promised next to no gain, so its structure is the one to which the parallel start relaxed."]}}